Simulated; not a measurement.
{"formula": "TiPt5Sb", "space_group": "P4/mmm", "property": "optical response and colour of a metal", "method": {"name": "r²SCAN", "program": "dft", "known_error": "In our tests on 21 metals, its reflectance near 633 nm missed the measured one by 4 percentage points in the median, but by 19 to 28 in copper, TiN and AuAl₂, and in an earlier test by 38 in VN."}, "notes": ["The spectrum is that of independent particles, without local fields or spin–orbit coupling. The free electrons' damping isn't calculated, but taken as 0.1 eV. The transitions between bands are smeared by 0.1 eV, and their lifetimes, which would smooth peaks and dips, are left out.", "A reflectance is a flat surface's at normal incidence, and the colour is that of its mirror reflection in daylight. They and ε are means over polarisations. The film is free-standing and has that mean ε, and the sunlight is AM1.5G. The sphere is far smaller than the wavelength, and a value for a range is a mean over photon energy.", "The lowest plasmon is taken as the first energy at which ε₁ rises through zero with an ε₂ under 2, or under 5 if that zero is sharp. The strongest peak of energy loss can lie far higher. Over 8 eV ε₁ often grazes zero, so the plasmon can be many eV wide, and another zero could have counted. Its energy hasn't been tested against measurement."], "values": {"unscreened_plasma_energy_of_free_electrons_eV": 3.29, "polarisation_of_plasmon_and_onset": "none, as they are those of the mean ε", "lowest_plasmon_eV": 21.86, "interband_onset_eV": null, "reflectance_percent": {"450 nm": 64, "550 nm": 66, "633 nm": 62, "650 nm": 61}, "permittivity_at_633_nm": {"ε1": 10, "ε2": 42}, "interband_ε2": {"0.5 eV": 27, "0.75 eV": 30, "1 eV": 27, "1.25 eV": 42, "1.5 eV": 49, "2 eV": 43, "3 eV": 23, "5 eV": 6.7}, "colour_CIELAB": {"L*": 85, "a*": -3, "b*": 0, "C*": 3}, "sunlight_absorbed_by_an_opaque_piece_percent": 38, "daylight_through_a_10_nm_film_percent": 9, "width_of_hyperbolic_range_eV": 0.0, "absorption_of_a_small_sphere_in_water_um2_per_um3": {"400 to 700 nm": 8.0, "700 to 1350 nm": 2.4}, "mean_interband_ε2_from_800_to_2500_nm": 35}, "structure": {"cell": {"a": 3.954, "c": 7.6}, "sites": [["Ti", "1a", 0, 0, 0], ["Pt", "1c", 0.5, 0.5, 0], ["Pt", "4i", 0, 0.5, 0.2525], ["Sb", "1d", 0.5, 0.5, 0.5]], "relaxed_in": "r²SCAN", "starting_structure": "a calculated one, made by putting other elements into a structure from the Materials Project or the Crystallography Open Database and relaxing it with the learned potential PET-OMat"}, "ground_state": {"method": "r²SCAN", "program": "dft", "energy_above_hull_meV_per_atom": 13, "magnetic_order": "none"}, "notes_on_the_results": {"notes": ["The DFT code found the electrons' ground state again for the spectrum, with its own PAW datasets, at the structure that an earlier build had relaxed. The spectrum's ε₁ includes, at each photon energy, the part from the empty bands above those that are summed, and from the atoms' cores where their datasets allow that.", "The mean ε₁ first rises through zero at 0.50 eV, but with an ε₂ of 36 that is too damped to count as a plasmon. The lowest zero that is sharp, or has little loss, is the plasmon at 21.86 eV.", "Up to 8 eV, the mean ε₂ of the transitions between bands has a local peak of 49 at 1.5 eV. It is already over 1 at 0.3 eV, the lowest energy that is looked at, so no onset is given. A clear window, in which it stays under 1 just above the plasmon, is looked for only where the plasmon lies under 5 eV.", "At 633 nm, depending on the polarisation, it reflects 58% across c and 68% along c, a contrast of 10 points.", "The absorption of a small sphere of it in water has no strong, clear peak between 0.5 and 5 eV, but rises to 80 μm² per μm³ by 5 eV. The sphere's plasmon needs ε₁ near −3.5 and a small ε₂.", "From 2.00 eV to 2.27 eV, ε₁ is negative for one polarisation and positive for another. But to count as hyperbolic it has to be larger in size than ε₂ in both, and no such range is 0.05 eV wide. Within that stretch it comes nearest at 2.17 eV, where ε is 7.7 + 42i across c and −8.5 + 48i along c.", "ε₁ only grazes zero at the plasmon of 21.86 eV, so a small change in ε₁ would remove that crossing. At energies just above the plasmon it stays under 0.02, and it turns negative again at 21.98 eV. Its widest positive stretch after that is from 23.15 eV to the spectrum's end, at 24.00 eV."]}, "run_times": {"this_property": ["r²SCAN single point with independent-particle optics (7 atoms, 486 k-points, 66 empty bands, k·p interpolation between the k-points): 19 s on 16 vCPUs (Intel Xeon)."]}}